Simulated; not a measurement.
{"formula": "LiLuSn", "space_group": "P6_3mc", "property": "relaxed structure and formation energy", "method": {"name": "r²SCAN", "program": "dft", "known_error": "On alloys and other crystals with few anions or none in our tests, it missed measured formation enthalpies by 0.05 eV per atom and volumes by 1.5% on average. Its competing phases and elements may have used any of our builds. Put on one zero, their energies agreed within 0.13 meV per atom in nine of ten, but about one magnetic run in fifty ended in another state."}, "notes": ["A learned potential took the relaxation's first steps, and DFT finished it. No distortion of lower symmetry was looked for, except any that an order of spins or orbitals brings, so the crystal may be unstable against one.", "The values with spin–orbit coupling rest on a further run, with no atom moved. All the others leave it out.", "The hull is built from a list of measured and predicted phases of these elements, in the same method. Most of those were relaxed by a learned potential and then loosely by DFT, which in a few left the potential's cell as it was.", "The states at the Fermi level are averaged over about 0.1 eV.", "A label such as Li1 counts that element's sites, in the structure's order.", "r²SCAN puts grey tin, the reference for Sn, about 0.1 eV per atom too far below white tin, the metal (against the real difference in Mehl et al., arXiv:2010.07168). So a metal's formation energy can be about 0.1 eV too high for each Sn atom, as our fit to measured intermetallics also finds, with a wide scatter. That changes its energy above the hull only where elemental Sn is a competing phase."], "structure": {"cell": {"a": 9.233, "c": 7.092}, "sites": [["Li", "2b", "1/3", "2/3", 0], ["Li", "6c", 0.1668, 0.8332, 0.3886], ["Lu", "2a", 0, 0, 0.1773], ["Lu", "6c", 0.489, 0.511, 0.6837], ["Sn", "2b", "1/3", "2/3", 0.4199], ["Sn", "6c", 0.1667, 0.8333, 0.9455]], "relaxed_in": "r²SCAN", "before_relaxation": {"source": "a calculated one from the Materials Project", "space_group": "P6_3mc", "cell": {"a": 9.279, "c": 7.131}, "sites": [["Li", "2b", "1/3", "2/3", 0], ["Li", "6c", 0.1653, 0.8347, 0.3712], ["Lu", "2a", 0, 0, 0.1574], ["Lu", "6c", 0.4865, 0.5135, 0.6646], ["Sn", "2b", "1/3", "2/3", 0.3946], ["Sn", "6c", 0.1666, 0.8334, 0.9276]]}}, "values": {"formation_energy_eV_per_atom": -0.67, "energy_above_hull_meV_per_atom": 0, "cohesive_energy_eV_per_atom": 3.73, "band_gap_eV": 0.0, "states_at_fermi_level_per_eV_per_atom": 0.17, "unenhanced_sommerfeld_coefficient_mJ_per_K2_per_mol_of_atoms": 0.4, "density_g_per_cm3": 7.63, "volume_Å3_per_atom": 21.81, "magnetic_order": "none", "formation_energy_with_spin_orbit_eV_per_atom": -0.671, "band_gap_with_spin_orbit_eV": 0.0, "states_at_fermi_level_with_spin_orbit_per_eV_per_atom": 0.17, "dimensions_of_bonding": 3, "is_polar": true, "nearest_neighbours_Å": {"Li–Sn": 2.67, "Li–Lu": 3.06, "Lu–Sn": 3.11}, "neighbours": {"Li1": "4 Sn (3 at 2.69 and 1 at 2.98 Å) and 6 Lu (3 at 3.13 and 3 at 3.35 Å)", "Li2": "4 Sn (1 at 2.67, 2 at 2.70 and 1 at 3.14 Å) and 6 Lu at 3.06 to 3.36 Å", "Lu1": "6 Li (3 at 3.06 and 3 at 3.36 Å), 6 Sn (3 at 3.13 and 3 at 3.27 Å) and 2 Lu at 3.55 Å", "Lu2": "6 Sn at 3.11 to 3.30 Å, 6 Li at 3.12 to 3.35 Å and 2 Lu at 3.56 Å", "Sn1": "4 Li (3 at 2.67 and 1 at 2.98 Å) and 6 Lu (3 at 3.11 and 3 at 3.30 Å)", "Sn2": "4 Li (1 at 2.69, 2 at 2.70 and 1 at 3.14 Å) and 6 Lu at 3.13 to 3.27 Å"}, "shortest_distances_of_other_pairs_Å": {"Li–Li": 3.83}, "lowest_mixture_of_other_formulas": [{"formula": "Li8Sn3", "space_group": "R-3m", "share_of_atoms": 0.458, "formation_energy_eV_per_atom": -0.439, "structure_is_by_analogy": true}, {"formula": "Lu5Sn3", "space_group": "P6_3/mcm", "share_of_atoms": 0.444, "formation_energy_eV_per_atom": -0.742, "structure_is_from": "the Materials Project"}, {"formula": "Lu4Sn3", "space_group": "I-43d", "share_of_atoms": 0.097, "formation_energy_eV_per_atom": -0.732, "structure_is_by_analogy": true}], "energy_above_that_mixture_meV_per_atom": -68}, "notes_on_the_results": {"notes": ["The formation energy is relative to bcc Li, hcp Lu (ferromagnetic in r²SCAN, unlike the real metal; the moments lower that metal by about 25 meV per Lu atom) and grey Sn.", "Another structure of this formula, one built by analogy with a form of LiLuGe, in space group P-62m, lies 2 meV per atom above the crystal, which counts as a tie, and its volume is about 2% larger.", "The relaxed crystal is itself among the listed phases, one from the Materials Project, and the Materials Project or the COD lists a sample in its space group.", "No lower state came from starting with parallel spins.", "It has no gap, as the valence and conduction bands overlap, by at least 0.22 eV.", "With spin–orbit coupling it has no gap, as the valence and conduction bands overlap by at least 0.22 eV. Without it there is none, as they overlap by at least 0.22 eV. The two overlaps come from different k-points, so a change in them needn't all be the coupling's."]}, "run_times": {"relaxation_and_ground_state": ["r²SCAN single point, 2 runs (24 atoms): 25 s (80 k-points, light settings) and 85 s (36 k-points, spin-polarised) on 4 vCPUs (AMD EPYC).", "r²SCAN single point, 3 runs (24 atoms): from 19 s (80 k-points, spin-polarised, light settings) to 21 s (252 k-points) on 16 vCPUs (AMD EPYC), summing to 59 s.", "r²SCAN relaxation (24 atoms, 96 k-points, 6 steps): 29 s on 16 vCPUs (AMD EPYC).", "r²SCAN single point with band energies, 4 runs (24 atoms, 150 k-points): from 39 s (bands at 48 k-points) to 83 s (bands at 154 k-points) on 16 vCPUs (AMD EPYC), summing to 3.6 min.", "r²SCAN single point with density of states (24 atoms, 4×4×4 k-mesh, 8×8×8 k-mesh for the density of states): 56 s on 16 vCPUs (AMD EPYC).", "r²SCAN+SOC single point with density of states (24 atoms, 4×4×4 k-mesh, 8×8×8 k-mesh for the density of states): 14 min on 16 vCPUs (AMD EPYC).", "r²SCAN+SOC single point with band energies (24 atoms, 4×4×4 k-mesh, bands at 11 k-points): 2.1 min on 16 vCPUs (Intel Xeon).", "Together these used 6.1 vCPU-hours."]}}